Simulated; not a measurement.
{"formula": "Cd2Mn3O8", "space_group": "C2/m", "property": "band gap and magnetic moments under pressure", "method": {"name": "r²SCAN+U (U = 1.7 eV on Mn), from cells of slightly less and more volume with the shape and atoms relaxed, at 0 K", "program": "dft", "known_error": "In our tests of r²SCAN on nine mostly stiff crystals without moments, the gap's dE/d ln V was on average 1.0 eV from the measured one and its dE/dP 7 meV per GPa, though a soft crystal's error per GPa can be many times that, and those tests say nothing of a magnet's slopes."}, "notes": ["The remaining notes are on the crystal's structure and ground state.", "In our tests on oxides, the gap in r²SCAN with a U missed measured ones by 0.5 eV on average, and was about as often too wide as too narrow.", "r²SCAN+U can choose the wrong magnetic order, or give one to a crystal that really has none."], "caution": "Some of these results are doubtful; see the notes after them.", "structure": {"cell": {"a": 10.789, "b": 5.817, "c": 4.944, "beta": 109.08}, "sites": [["Cd", "4i", 0.2789, 0, 0.8394], ["Mn", "2a", 0, 0, 0], ["Mn", "4h", 0, 0.2585, 0.5], ["O", "4i", 0.0973, 0, 0.4013], ["O", "4i", 0.3966, 0, 0.5483], ["O", "8j", 0.1027, 0.2225, 0.8891]], "relaxed_in": "r²SCAN+U (U = 1.7 eV on Mn)", "starting_structure": "a measured one from the Crystallography Open Database"}, "values": {"gap_slope_with_pressure_meV_per_GPa": null, "gap_slope_with_log_volume_eV": null, "least_direct_gap_slope_with_log_volume_eV": -3.3, "log_moment_slope_with_log_volume": 0.46, "hydrostatic_bulk_modulus_GPa": 156}, "ground_state": {"method": "r²SCAN+U", "program": "dft", "energy_above_hull_meV_per_atom": 0, "band_gap_eV": 1.8, "magnetic_order": "ferromagnetic", "kind_of_order_is_decided_in_this_method": false}, "notes_on_the_results": {"notes": ["With 2% less and more volume (steps of 0.02 in ln V), and the shape and atoms relaxed, in the same magnetic order, the pressure changes by +3.27 and −2.96 GPa, which is a bulk modulus of 156 GPa. Each 1% of volume changes a by 0.37%, b by 0.31% and c by 0.27%, and the angles too.", "The r²SCAN+U gap changes by +50 meV when squeezed and by −58 meV when stretched. Those make no single slope, as the bottom of the conduction bands moves to another k-point when stretched. The squeezed side alone gives a dE/d ln V of −2.50 eV and the stretched side −2.91, and neither counts as a result.", "The least direct gap changes by +66 meV when squeezed and by −65 meV when stretched, so its dE/d ln V is −3.30 eV and its dE/dP is 21.2 meV per GPa.", "The integral of the spin density's size, which is 0.76 μB per atom, changes by −0.88% when squeezed and by +0.95% when stretched, so d ln m/d ln V is 0.46. The net moment doesn't change.", "The remaining notes are on the crystal's structure and ground state.", "The magnetic order is undecided, since the lowest states are too close to rank with confidence.", "The gap depends on the order: in r²SCAN+U and on the same k-points, another state, with opposed spins and no net moment, has a gap that is 0.27 eV wider."]}, "run_times": {"this_property": ["r²SCAN+U relaxation in a fixed cell, 7 runs (13 atoms, 270 k-points, spin-polarised): from 21 s (3 steps) to 44 s (2 steps) on 16 vCPUs (AMD EPYC), summing to 3.8 min.", "r²SCAN+U single point with band energies, 3 runs (13 atoms, 270 k-points, bands at 83 k-points, spin-polarised): 16 to 22 s each on 16 vCPUs (AMD EPYC), summing to 58 s.", "Together these used 76 vCPU-minutes."]}}